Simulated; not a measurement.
{"formula": "Ca2MgRh4As3", "space_group": "P-4m2", "property": "plasma frequency and Fermi velocity", "method": {"name": "r²SCAN", "program": "The DFT code and BoltzTraP2 26.3.1", "known_error": "In our tests on 28 metals, its plasma frequencies missed the measured ones by 13% in the median and were mostly too high, most of all in the magnets Fe and FeSn, at 1.7 and 2.6 times the measured."}, "notes": ["BoltzTraP2 interpolated the bands from 276 irreducible k-points. The sums over the Fermi surface are at 300 K, without spin–orbit coupling. The plasma frequency is Drude's, unscreened. All electrons are taken to have one mean free path λ, which isn't calculated. Correlations that make electrons heavier are left out."], "values": {"plasma_frequency_eV": 3.21, "rms_fermi_velocity_1e5_m_per_s": 3.4, "resistivity_times_mean_free_path_1e-16_ohm_m2": 19.5, "lowest_plasma_frequency_eV": 3.06, "highest_plasma_frequency_eV": 3.28, "resistivity_times_mean_free_path_along_best_axis_1e-16_ohm_m2": 17.8, "resistivity_times_mean_free_path_along_worst_axis_1e-16_ohm_m2": 23.9}, "structure": {"cell": {"a": 4.091, "c": 10.648}, "sites": [["Ca", "2g", 0, 0.5, 0.2539], ["Mg", "1a", 0, 0, 0], ["Rh", "1c", 0.5, 0.5, 0.5], ["Rh", "1d", 0, 0, 0.5], ["Rh", "2g", 0, 0.5, 0.8554], ["As", "1b", 0.5, 0.5, 0], ["As", "2g", 0, 0.5, 0.6321]], "relaxed_in": "r²SCAN", "starting_structure": "a calculated one from the Alexandria database"}, "ground_state": {"method": "r²SCAN", "program": "dft", "energy_above_hull_meV_per_atom": 39, "magnetic_order": "none"}, "notes_on_the_results": {"notes": ["The plasma frequency is 3.28 eV in the ab plane and 3.06 along c, with a root mean square of 3.21. On their own k-mesh, these sums have 0.61 states per eV and atom at the Fermi level.", "The resistivity times λ is 17.8 × 10⁻¹⁶ Ω m² in the ab plane and 23.9 along c, with a harmonic mean of 19.5."]}, "run_times": {"this_property": ["r²SCAN single point with band energies (10 atoms, 256 k-points, bands at 50 k-points): 16 s on 4 vCPUs (AMD EPYC).", "r²SCAN single point with band energies, 4 runs (10 atoms, 256 k-points): from 14 s (bands at 126 k-points) to 29 s (bands at 320 k-points) on 16 vCPUs (AMD EPYC), summing to 86 s.", "BoltzTraP2, band interpolation and Boltzmann transport, 3 runs (10 atoms, 7 bands): from 3 s (50 irreducible k-points) to 3 s (276 irreducible k-points) on 4 vCPUs (AMD EPYC), summing to 9 s.", "Together these used 25 vCPU-minutes."]}}